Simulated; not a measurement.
{"formula": "La2ScSn2", "space_group": "Immm", "property": "a calculation that gave no result", "of": {"calculation": "magnetocrystalline anisotropy", "settings": {"functional": "r2SCAN", "self-consistent": false}}, "method": {"name": "magnetocrystalline anisotropy, for the crystal as relaxed in r²SCAN", "program": "dft"}, "notes": ["The remaining notes are on the crystal's structure and ground state.", "r²SCAN can give a metal moments that are too large, or that the real one lacks, and can choose the wrong order."], "caution": "The crystal's structure or ground state is in some doubt; see the notes after the results.", "structure": {"cell": {"a": 4.616, "b": 6.715, "c": 9.936}, "sites": [["La", "4i", 0, 0, 0.2969], ["Sc", "2b", 0, 0.5, 0.5], ["Sn", "4g", 0, 0.2727, 0]], "relaxed_in": "r²SCAN", "starting_structure": "a calculated one from the Alexandria database"}, "ground_state": {"method": "r²SCAN", "program": "dft", "energy_above_hull_meV_per_atom": 49, "magnetic_order": "antiferromagnetic"}, "notes_on_the_results": {"notes": ["The anisotropy is not settled, since the spins' response to spin–orbit coupling could not be solved.", "The remaining notes are on the crystal's structure and ground state.", "In its magnetic order, a distortion strains the crystal by up to 0.2%, which is averaged out in the structure that is given."]}, "run_times": {"this_calculation": ["r²SCAN single point with force-theorem magnetic anisotropy, stopped by an error (10 atoms, 144 k-points, spin-polarised): 83 s on 16 vCPUs (Intel Xeon)."]}}